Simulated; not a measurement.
{"series": "A molecule breaks one of a surface atom's bonds (the proton's relay: none; the surface: Ge(100)-(2×1), with one I on each dimer atom; the site: 1; the bond: to I; the atom's end groups: I; the atom's bonds to the solid: 3)", "what_changes": "the etchant", "about": "These values are gathered from the members' own records, and the series may have further members that aren't given here. A pair of members is compared in the methods that have both. The methods disagree on it if two put it in opposite orders, each by more than any stated margin, and it's otherwise too close to tell if one is within that margin. Signs are counted likewise. A percentage is null where the mean size is within the margin. Agreement between methods doesn't show that they're right.", "quantities": [{"quantity": "the barrier from the lowest earlier minimum on the surface to the saddle, in eV", "methods_and_checks": ["Plane-wave PAW DFT on slabs in VASP 6.6.1, with no zero-point terms. A learned potential proposed the structures, r²SCAN+rVV10 converged them, and any other method is a single point on those. Where 17 saddles from the same search were set against experiments, mostly for small molecules on silicon and metals, r²SCAN+rVV10's energy from the gas was off by 0.38 eV on average (70% of their mean size), and too low in 16. Against seven measured activation energies of eliminations from silanes, halodisilanes and germanes in the gas, r²SCAN+rVV10 with zero-point terms was off by 0.18 eV on average (8%), and missed our mark on the changes between like reactions (0.28 eV off, or about 100% of their mean size). On those molecules ωB97M-V (7%) and CCSD(T) (5%) met our marks. The highest step of one atom's removal didn't predict the measured activation energies of eight whole etches of Si and SiO₂, and missed our mark. Three of those, all by halogens or their atoms, had a stage for which no path to a stable product was found, and the other five were off by 0.8 eV on average (about 80%). These checks, and any counts of repeated searches, are from calculations in our DFT code, another code. The quickest 26 of 28 steps that were searched afresh in both codes had the same sort of outcome, though in one a search found only a part of the path. Their r²SCAN+rVV10 barriers and other energies differed by a mean 0.018 eV (under 2%), and by at most 0.05 eV but for two reaction energies (0.13 and 0.28 eV), whose searches probably found different products. The other 2 weren't compared. RPBE has no dispersion term, so can put a state that dispersion binds, as it does a large adsorbed molecule, far too high. The methods' agreement is therefore also counted without it. A value “on a cluster” is a hybrid's on the slab, corrected to the named method on a cluster that is cut from it, and so isn't independent of that hybrid's."], "members": [{"member": "H₂O", "r²SCAN+rVV10": 1.1, "CCSD(T) on a cluster": 1.36, "HSE06-D3(BJ)": 1.23, "rev-vdW-DF2": 1.01, "RPBE": 0.93, "ωB97M-V on a cluster": 1.27}, {"member": "MeOH", "note": "Its own record lists a doubt.", "r²SCAN+rVV10": 1.31, "CCSD(T) on a cluster": 1.5, "HSE06-D3(BJ)": 1.42, "rev-vdW-DF2": 1.15, "RPBE": 2.05, "ωB97M-V on a cluster": 1.4}, {"member": "NH₃", "note": "Only a part of the step has a saddle."}], "agreement": {"margin": 0.03, "all methods but CCSD(T) on a cluster and RPBE and ωB97M-V on a cluster": {"on_each_member's_sign": {"agree": 2, "disagree": 0}, "on_each_pair's_order": {"agree": 1, "disagree": 0}}, "all methods": {"on_each_member's_sign": {"agree": 2, "disagree": 0}, "on_each_pair's_order": {"agree": 1, "disagree": 0}}, "HSE06-D3(BJ) against r²SCAN+rVV10": {"on_each_member's_sign": {"agree": 2, "disagree": 0}, "on_each_pair's_order": {"agree": 1, "disagree": 0}, "mean_difference": 0.12, "mean_absolute_difference_as_percent_of_the_mean_size": 10.0, "mean_absolute_difference_in_changes_between_members_as_percent_of_their_mean_size": 9.5}, "rev-vdW-DF2 against r²SCAN+rVV10": {"on_each_member's_sign": {"agree": 2, "disagree": 0}, "on_each_pair's_order": {"agree": 1, "disagree": 0}, "mean_difference": -0.125, "mean_absolute_difference_as_percent_of_the_mean_size": 10.4, "mean_absolute_difference_in_changes_between_members_as_percent_of_their_mean_size": 33.3}, "CCSD(T) on a cluster against r²SCAN+rVV10": {"on_each_member's_sign": {"agree": 2, "disagree": 0}, "on_each_pair's_order": {"agree": 1, "disagree": 0}, "mean_difference": 0.225, "mean_absolute_difference_as_percent_of_the_mean_size": 18.7, "mean_absolute_difference_in_changes_between_members_as_percent_of_their_mean_size": 33.3}, "RPBE against r²SCAN+rVV10": {"on_each_member's_sign": {"agree": 2, "disagree": 0}, "on_each_pair's_order": {"agree": 1, "disagree": 0}, "mean_difference": 0.285, "mean_absolute_difference_as_percent_of_the_mean_size": 37.8, "mean_absolute_difference_in_changes_between_members_as_percent_of_their_mean_size": 433.3}, "ωB97M-V on a cluster against r²SCAN+rVV10": {"on_each_member's_sign": {"agree": 2, "disagree": 0}, "on_each_pair's_order": {"agree": 1, "disagree": 0}, "mean_difference": 0.13, "mean_absolute_difference_as_percent_of_the_mean_size": 10.8, "mean_absolute_difference_in_changes_between_members_as_percent_of_their_mean_size": 38.1}}}, {"quantity": "the largest rise on the whole way from the reactants to the products, any desorption included, in eV", "methods_and_checks": ["Plane-wave PAW DFT on slabs in VASP 6.6.1, with no zero-point terms. A learned potential proposed the structures, r²SCAN+rVV10 converged them, and any other method is a single point on those. Where 17 saddles from the same search were set against experiments, mostly for small molecules on silicon and metals, r²SCAN+rVV10's energy from the gas was off by 0.38 eV on average (70% of their mean size), and too low in 16. Against seven measured activation energies of eliminations from silanes, halodisilanes and germanes in the gas, r²SCAN+rVV10 with zero-point terms was off by 0.18 eV on average (8%), and missed our mark on the changes between like reactions (0.28 eV off, or about 100% of their mean size). On those molecules ωB97M-V (7%) and CCSD(T) (5%) met our marks. The highest step of one atom's removal didn't predict the measured activation energies of eight whole etches of Si and SiO₂, and missed our mark. Three of those, all by halogens or their atoms, had a stage for which no path to a stable product was found, and the other five were off by 0.8 eV on average (about 80%). These checks, and any counts of repeated searches, are from calculations in our DFT code, another code. The quickest 26 of 28 steps that were searched afresh in both codes had the same sort of outcome, though in one a search found only a part of the path. Their r²SCAN+rVV10 barriers and other energies differed by a mean 0.018 eV (under 2%), and by at most 0.05 eV but for two reaction energies (0.13 and 0.28 eV), whose searches probably found different products. The other 2 weren't compared. RPBE has no dispersion term, so can put a state that dispersion binds, as it does a large adsorbed molecule, far too high. The methods' agreement is therefore also counted without it. A value “on a cluster” is a hybrid's on the slab, corrected to the named method on a cluster that is cut from it, and so isn't independent of that hybrid's."], "members": [{"member": "H₂O", "r²SCAN+rVV10": 1.1, "CCSD(T) on a cluster": 1.36, "HSE06-D3(BJ)": 1.24, "rev-vdW-DF2": 1.03, "RPBE": 1.27, "ωB97M-V on a cluster": 1.27}, {"member": "MeOH", "note": "Its own record lists a doubt.", "r²SCAN+rVV10": 1.31, "CCSD(T) on a cluster": 1.5, "HSE06-D3(BJ)": 1.42, "rev-vdW-DF2": 1.15, "RPBE": 2.09, "ωB97M-V on a cluster": 1.4}, {"member": "NH₃", "note": "Its own record lists a doubt.", "r²SCAN+rVV10": 1.06, "CCSD(T) on a cluster": 1.13, "HSE06-D3(BJ)": 1.25, "rev-vdW-DF2": 1.11, "RPBE": 1.18, "ωB97M-V on a cluster": 1.15}], "agreement": {"margin": 0.03, "all methods but CCSD(T) on a cluster and RPBE and ωB97M-V on a cluster": {"on_each_member's_sign": {"agree": 3, "disagree": 0}, "on_each_pair's_order": {"agree": 2, "disagree": 1}}, "all methods": {"on_each_member's_sign": {"agree": 3, "disagree": 0}, "on_each_pair's_order": {"agree": 2, "disagree": 1}}, "HSE06-D3(BJ) against r²SCAN+rVV10": {"on_each_member's_sign": {"agree": 3, "disagree": 0}, "on_each_pair's_order": {"agree": 2, "disagree": 0, "too_close_to_tell": 1}, "mean_difference": 0.147, "mean_absolute_difference_as_percent_of_the_mean_size": 12.7, "mean_absolute_difference_in_changes_between_members_as_percent_of_their_mean_size": 32.0}, "rev-vdW-DF2 against r²SCAN+rVV10": {"on_each_member's_sign": {"agree": 3, "disagree": 0}, "on_each_pair's_order": {"agree": 2, "disagree": 1}, "mean_difference": -0.06, "mean_absolute_difference_as_percent_of_the_mean_size": 8.1, "mean_absolute_difference_in_changes_between_members_as_percent_of_their_mean_size": 84.0}, "CCSD(T) on a cluster against r²SCAN+rVV10": {"on_each_member's_sign": {"agree": 3, "disagree": 0}, "on_each_pair's_order": {"agree": 3, "disagree": 0}, "mean_difference": 0.173, "mean_absolute_difference_as_percent_of_the_mean_size": 15.0, "mean_absolute_difference_in_changes_between_members_as_percent_of_their_mean_size": 76.0}, "RPBE against r²SCAN+rVV10": {"on_each_member's_sign": {"agree": 3, "disagree": 0}, "on_each_pair's_order": {"agree": 3, "disagree": 0}, "mean_difference": 0.357, "mean_absolute_difference_as_percent_of_the_mean_size": 30.8, "mean_absolute_difference_in_changes_between_members_as_percent_of_their_mean_size": 264.0}, "ωB97M-V on a cluster against r²SCAN+rVV10": {"on_each_member's_sign": {"agree": 3, "disagree": 0}, "on_each_pair's_order": {"agree": 3, "disagree": 0}, "mean_difference": 0.117, "mean_absolute_difference_as_percent_of_the_mean_size": 10.1, "mean_absolute_difference_in_changes_between_members_as_percent_of_their_mean_size": 32.0}}}, {"quantity": "the saddle's energy from the gas, in eV", "methods_and_checks": ["Plane-wave PAW DFT on slabs in VASP 6.6.1, with no zero-point terms. A learned potential proposed the structures, r²SCAN+rVV10 converged them, and any other method is a single point on those. Where 17 saddles from the same search were set against experiments, mostly for small molecules on silicon and metals, r²SCAN+rVV10's energy from the gas was off by 0.38 eV on average (70% of their mean size), and too low in 16. Against seven measured activation energies of eliminations from silanes, halodisilanes and germanes in the gas, r²SCAN+rVV10 with zero-point terms was off by 0.18 eV on average (8%), and missed our mark on the changes between like reactions (0.28 eV off, or about 100% of their mean size). On those molecules ωB97M-V (7%) and CCSD(T) (5%) met our marks. The highest step of one atom's removal didn't predict the measured activation energies of eight whole etches of Si and SiO₂, and missed our mark. Three of those, all by halogens or their atoms, had a stage for which no path to a stable product was found, and the other five were off by 0.8 eV on average (about 80%). These checks, and any counts of repeated searches, are from calculations in our DFT code, another code. The quickest 26 of 28 steps that were searched afresh in both codes had the same sort of outcome, though in one a search found only a part of the path. Their r²SCAN+rVV10 barriers and other energies differed by a mean 0.018 eV (under 2%), and by at most 0.05 eV but for two reaction energies (0.13 and 0.28 eV), whose searches probably found different products. The other 2 weren't compared. RPBE has no dispersion term, so can put a state that dispersion binds, as it does a large adsorbed molecule, far too high. The methods' agreement is therefore also counted without it. A value “on a cluster” is a hybrid's on the slab, corrected to the named method on a cluster that is cut from it, and so isn't independent of that hybrid's."], "members": [{"member": "H₂O", "r²SCAN+rVV10": 0.78, "CCSD(T) on a cluster": 1.11, "HSE06-D3(BJ)": 0.93, "rev-vdW-DF2": 0.75, "RPBE": 1.27, "ωB97M-V on a cluster": 0.96}, {"member": "MeOH", "note": "Its own record lists a doubt.", "r²SCAN+rVV10": 1.04, "CCSD(T) on a cluster": 1.24, "HSE06-D3(BJ)": 1.14, "rev-vdW-DF2": 0.91, "RPBE": 2.09, "ωB97M-V on a cluster": 1.14}, {"member": "NH₃", "note": "Only a part of the step has a saddle."}], "agreement": {"margin": 0.03, "all methods but CCSD(T) on a cluster and RPBE and ωB97M-V on a cluster": {"on_each_member's_sign": {"agree": 2, "disagree": 0}, "on_each_pair's_order": {"agree": 1, "disagree": 0}}, "all methods": {"on_each_member's_sign": {"agree": 2, "disagree": 0}, "on_each_pair's_order": {"agree": 1, "disagree": 0}}, "HSE06-D3(BJ) against r²SCAN+rVV10": {"on_each_member's_sign": {"agree": 2, "disagree": 0}, "on_each_pair's_order": {"agree": 1, "disagree": 0}, "mean_difference": 0.125, "mean_absolute_difference_as_percent_of_the_mean_size": 13.7, "mean_absolute_difference_in_changes_between_members_as_percent_of_their_mean_size": 19.2}, "rev-vdW-DF2 against r²SCAN+rVV10": {"on_each_member's_sign": {"agree": 2, "disagree": 0}, "on_each_pair's_order": {"agree": 1, "disagree": 0}, "mean_difference": -0.08, "mean_absolute_difference_as_percent_of_the_mean_size": 8.8, "mean_absolute_difference_in_changes_between_members_as_percent_of_their_mean_size": 38.5}, "CCSD(T) on a cluster against r²SCAN+rVV10": {"on_each_member's_sign": {"agree": 2, "disagree": 0}, "on_each_pair's_order": {"agree": 1, "disagree": 0}, "mean_difference": 0.265, "mean_absolute_difference_as_percent_of_the_mean_size": 29.1, "mean_absolute_difference_in_changes_between_members_as_percent_of_their_mean_size": 50.0}, "RPBE against r²SCAN+rVV10": {"on_each_member's_sign": {"agree": 2, "disagree": 0}, "on_each_pair's_order": {"agree": 1, "disagree": 0}, "mean_difference": 0.77, "mean_absolute_difference_as_percent_of_the_mean_size": 84.6, "mean_absolute_difference_in_changes_between_members_as_percent_of_their_mean_size": 215.4}, "ωB97M-V on a cluster against r²SCAN+rVV10": {"on_each_member's_sign": {"agree": 2, "disagree": 0}, "on_each_pair's_order": {"agree": 1, "disagree": 0}, "mean_difference": 0.14, "mean_absolute_difference_as_percent_of_the_mean_size": 15.4, "mean_absolute_difference_in_changes_between_members_as_percent_of_their_mean_size": 30.8}}}, {"quantity": "the adsorption energy, in eV", "methods_and_checks": ["Plane-wave PAW DFT on slabs in VASP 6.6.1, with no zero-point terms. A learned potential proposed the structures, r²SCAN+rVV10 converged them, and any other method is a single point on those. Where 17 saddles from the same search were set against experiments, mostly for small molecules on silicon and metals, r²SCAN+rVV10's energy from the gas was off by 0.38 eV on average (70% of their mean size), and too low in 16. Against seven measured activation energies of eliminations from silanes, halodisilanes and germanes in the gas, r²SCAN+rVV10 with zero-point terms was off by 0.18 eV on average (8%), and missed our mark on the changes between like reactions (0.28 eV off, or about 100% of their mean size). On those molecules ωB97M-V (7%) and CCSD(T) (5%) met our marks. The highest step of one atom's removal didn't predict the measured activation energies of eight whole etches of Si and SiO₂, and missed our mark. Three of those, all by halogens or their atoms, had a stage for which no path to a stable product was found, and the other five were off by 0.8 eV on average (about 80%). These checks, and any counts of repeated searches, are from calculations in our DFT code, another code. The quickest 26 of 28 steps that were searched afresh in both codes had the same sort of outcome, though in one a search found only a part of the path. Their r²SCAN+rVV10 barriers and other energies differed by a mean 0.018 eV (under 2%), and by at most 0.05 eV but for two reaction energies (0.13 and 0.28 eV), whose searches probably found different products. The other 2 weren't compared. RPBE has no dispersion term, so can put a state that dispersion binds, as it does a large adsorbed molecule, far too high. The methods' agreement is therefore also counted without it. A value “on a cluster” is a hybrid's on the slab, corrected to the named method on a cluster that is cut from it, and so isn't independent of that hybrid's."], "members": [{"member": "H₂O", "r²SCAN+rVV10": -0.32, "CCSD(T) on a cluster": -0.25, "HSE06-D3(BJ)": -0.3, "rev-vdW-DF2": -0.26, "RPBE": 0.34, "ωB97M-V on a cluster": -0.31}, {"member": "MeOH", "note": "Its own record lists a doubt.", "r²SCAN+rVV10": -0.27, "CCSD(T) on a cluster": -0.26, "HSE06-D3(BJ)": -0.27, "rev-vdW-DF2": -0.25, "RPBE": 0.05, "ωB97M-V on a cluster": -0.26}, {"member": "NH₃", "note": "Its own record lists a doubt.", "r²SCAN+rVV10": -0.21, "CCSD(T) on a cluster": -0.2, "HSE06-D3(BJ)": -0.21, "rev-vdW-DF2": -0.19, "RPBE": 0.06, "ωB97M-V on a cluster": -0.2}], "agreement": {"margin": 0.03, "all methods but CCSD(T) on a cluster and RPBE and ωB97M-V on a cluster": {"on_each_member's_sign": {"agree": 3, "disagree": 0}, "on_each_pair's_order": {"agree": 2, "disagree": 0, "too_close_to_tell": 1}}, "all methods": {"on_each_member's_sign": {"agree": 0, "disagree": 3}, "on_each_pair's_order": {"agree": 0, "disagree": 2, "too_close_to_tell": 1}}, "HSE06-D3(BJ) against r²SCAN+rVV10": {"on_each_member's_sign": {"agree": 3, "disagree": 0}, "on_each_pair's_order": {"agree": 2, "disagree": 0, "too_close_to_tell": 1}, "mean_difference": 0.00667, "mean_absolute_difference_as_percent_of_the_mean_size": 2.5, "mean_absolute_difference_in_changes_between_members_as_percent_of_their_mean_size": 18.2}, "rev-vdW-DF2 against r²SCAN+rVV10": {"on_each_member's_sign": {"agree": 3, "disagree": 0}, "on_each_pair's_order": {"agree": 2, "disagree": 0, "too_close_to_tell": 1}, "mean_difference": 0.0333, "mean_absolute_difference_as_percent_of_the_mean_size": 12.5, "mean_absolute_difference_in_changes_between_members_as_percent_of_their_mean_size": 36.4}, "CCSD(T) on a cluster against r²SCAN+rVV10": {"on_each_member's_sign": {"agree": 3, "disagree": 0}, "on_each_pair's_order": {"agree": 2, "disagree": 0, "too_close_to_tell": 1}, "mean_difference": 0.03, "mean_absolute_difference_as_percent_of_the_mean_size": 11.2, "mean_absolute_difference_in_changes_between_members_as_percent_of_their_mean_size": 54.5}, "RPBE against r²SCAN+rVV10": {"on_each_member's_sign": {"agree": 0, "disagree": 3}, "on_each_pair's_order": {"agree": 0, "disagree": 2, "too_close_to_tell": 1}, "mean_difference": 0.417, "mean_absolute_difference_as_percent_of_the_mean_size": 156.3, "mean_absolute_difference_in_changes_between_members_as_percent_of_their_mean_size": 354.5}, "ωB97M-V on a cluster against r²SCAN+rVV10": {"on_each_member's_sign": {"agree": 3, "disagree": 0}, "on_each_pair's_order": {"agree": 3, "disagree": 0}, "mean_difference": 0.01, "mean_absolute_difference_as_percent_of_the_mean_size": 3.8, "mean_absolute_difference_in_changes_between_members_as_percent_of_their_mean_size": 0.0}}}, {"quantity": "the reaction energy, in eV", "methods_and_checks": ["Plane-wave PAW DFT on slabs in VASP 6.6.1, with no zero-point terms. A learned potential proposed the structures, r²SCAN+rVV10 converged them, and any other method is a single point on those. Where 17 saddles from the same search were set against experiments, mostly for small molecules on silicon and metals, r²SCAN+rVV10's energy from the gas was off by 0.38 eV on average (70% of their mean size), and too low in 16. Against seven measured activation energies of eliminations from silanes, halodisilanes and germanes in the gas, r²SCAN+rVV10 with zero-point terms was off by 0.18 eV on average (8%), and missed our mark on the changes between like reactions (0.28 eV off, or about 100% of their mean size). On those molecules ωB97M-V (7%) and CCSD(T) (5%) met our marks. The highest step of one atom's removal didn't predict the measured activation energies of eight whole etches of Si and SiO₂, and missed our mark. Three of those, all by halogens or their atoms, had a stage for which no path to a stable product was found, and the other five were off by 0.8 eV on average (about 80%). These checks, and any counts of repeated searches, are from calculations in our DFT code, another code. The quickest 26 of 28 steps that were searched afresh in both codes had the same sort of outcome, though in one a search found only a part of the path. Their r²SCAN+rVV10 barriers and other energies differed by a mean 0.018 eV (under 2%), and by at most 0.05 eV but for two reaction energies (0.13 and 0.28 eV), whose searches probably found different products. The other 2 weren't compared. RPBE has no dispersion term, so can put a state that dispersion binds, as it does a large adsorbed molecule, far too high. The methods' agreement is therefore also counted without it. A value “on a cluster” is a hybrid's on the slab, corrected to the named method on a cluster that is cut from it, and so isn't independent of that hybrid's."], "members": [{"member": "H₂O", "r²SCAN+rVV10": 0.67, "CCSD(T) on a cluster": 0.84, "HSE06-D3(BJ)": 0.94, "rev-vdW-DF2": 0.77, "RPBE": 0.33, "ωB97M-V on a cluster": 0.83}, {"member": "MeOH", "note": "Its own record lists a doubt.", "r²SCAN+rVV10": 0.69, "CCSD(T) on a cluster": 0.83, "HSE06-D3(BJ)": 0.95, "rev-vdW-DF2": 0.73, "RPBE": 0.64, "ωB97M-V on a cluster": 0.84}, {"member": "NH₃", "note": "Its own record lists a doubt. It's to the lowest product found. The path's own is +0.85 eV in r²SCAN+rVV10.", "r²SCAN+rVV10": 0.79, "HSE06-D3(BJ)": 0.99, "rev-vdW-DF2": 0.86, "RPBE": 0.54}], "agreement": {"margin": 0.03, "all methods but CCSD(T) on a cluster and RPBE and ωB97M-V on a cluster": {"on_each_member's_sign": {"agree": 3, "disagree": 0}, "on_each_pair's_order": {"agree": 2, "disagree": 0, "too_close_to_tell": 1}}, "all methods": {"on_each_member's_sign": {"agree": 3, "disagree": 0}, "on_each_pair's_order": {"agree": 1, "disagree": 2}}, "HSE06-D3(BJ) against r²SCAN+rVV10": {"on_each_member's_sign": {"agree": 3, "disagree": 0}, "on_each_pair's_order": {"agree": 2, "disagree": 0, "too_close_to_tell": 1}, "mean_difference": 0.243, "mean_absolute_difference_as_percent_of_the_mean_size": 34.0, "mean_absolute_difference_in_changes_between_members_as_percent_of_their_mean_size": 58.3}, "rev-vdW-DF2 against r²SCAN+rVV10": {"on_each_member's_sign": {"agree": 3, "disagree": 0}, "on_each_pair's_order": {"agree": 2, "disagree": 0, "too_close_to_tell": 1}, "mean_difference": 0.07, "mean_absolute_difference_as_percent_of_the_mean_size": 9.8, "mean_absolute_difference_in_changes_between_members_as_percent_of_their_mean_size": 50.0}, "RPBE against r²SCAN+rVV10": {"on_each_member's_sign": {"agree": 3, "disagree": 0}, "on_each_pair's_order": {"agree": 1, "disagree": 1, "too_close_to_tell": 1}, "mean_difference": -0.213, "mean_absolute_difference_as_percent_of_the_mean_size": 29.8, "mean_absolute_difference_in_changes_between_members_as_percent_of_their_mean_size": 241.7}, "CCSD(T) on a cluster against r²SCAN+rVV10": {"on_each_member's_sign": {"agree": 2, "disagree": 0}, "on_each_pair's_order": {"agree": 0, "disagree": 0, "too_close_to_tell": 1}, "mean_difference": 0.155, "mean_absolute_difference_as_percent_of_the_mean_size": 22.8, "mean_absolute_difference_in_changes_between_members_as_percent_of_their_mean_size": null}, "ωB97M-V on a cluster against r²SCAN+rVV10": {"on_each_member's_sign": {"agree": 2, "disagree": 0}, "on_each_pair's_order": {"agree": 0, "disagree": 0, "too_close_to_tell": 1}, "mean_difference": 0.155, "mean_absolute_difference_as_percent_of_the_mean_size": 22.8, "mean_absolute_difference_in_changes_between_members_as_percent_of_their_mean_size": null}}}]}